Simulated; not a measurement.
{"series": "Capture at the (+2/+1) level of Ge on a cation's site, in several hosts", "what_changes": "the host", "about": "These values are gathered from the members' own records, and the series may have further members that aren't given here. A pair of members is compared in the methods that have both. The methods disagree on it if two put it in opposite orders, each by more than any stated margin, and it's otherwise too close to tell if one is within that margin. Signs are counted likewise. A percentage is null where the mean size is within the margin. Agreement between methods doesn't show that they're right.", "quantities": [{"quantity": "the level above the valence band, in eV", "methods_and_checks": ["DFT, in supercells of 120 to 224 sites, with the screened hybrid HSE06, r²SCAN with 1/ε∞ of exact exchange (DD-r²SCAN), the middle-range hybrid HISS and plain r²SCAN. Each has its own band edges and its own curves, along the line between the two charges' minima. A small v is a vacancy. HSE06's levels passed their lab check, missing 55 measured ones, mostly in Si, Ge and GaN, by 0.13 eV on average (10% of the gap), while HISS's and r²SCAN's failed it. HSE06's differences within a host missed by 0.14 eV, nearly their own mean size, its only three in oxides were about 0.4 eV too shallow, and no gate oxide or silicon nitride was checked."], "members": [{"member": "Ge_Cd in zinc-blende CdTe", "HSE06": 0.53, "DD-r²SCAN": 0.59, "HISS": 0.7}, {"member": "Ge_Zn in zinc-blende ZnTe", "HSE06": 0.54, "HISS": 0.72, "r²SCAN": 0.21}, {"member": "Ge_Zn in zinc-blende ZnSe", "HSE06": 1.13, "DD-r²SCAN": 1.24, "HISS": 1.42, "r²SCAN": 0.66}, {"member": "Ge_Zn in zinc-blende ZnS", "HSE06": 1.67, "DD-r²SCAN": 1.89, "HISS": 2.07, "r²SCAN": 1.07}, {"member": "Ge_Mg in rock-salt MgO", "note": "+1 is never the stable charge.", "HSE06": 4.51, "DD-r²SCAN": 5.87, "HISS": 5.38, "r²SCAN": 3.61}]}, {"quantity": "the mean of the two charges' relaxation energies, in eV", "methods_and_checks": ["DFT, in supercells of 120 to 224 sites, with the screened hybrid HSE06, r²SCAN with 1/ε∞ of exact exchange (DD-r²SCAN), the middle-range hybrid HISS and plain r²SCAN. Each has its own band edges and its own curves, along the line between the two charges' minima. A small v is a vacancy. These missed their lab check: 20 in HSE06, mostly in GaN, were too large by 0.17 eV on average (53% of their mean), as an offset and not a factor, though changes within a host were good to 28%."], "members": [{"member": "Ge_Cd in zinc-blende CdTe", "HSE06": 0.38, "DD-r²SCAN": 0.39, "r²SCAN": 0.33}, {"member": "Ge_Zn in zinc-blende ZnTe", "HSE06": 0.32, "DD-r²SCAN": 0.33, "r²SCAN": 0.27}, {"member": "Ge_Zn in zinc-blende ZnSe", "DD-r²SCAN": 0.6, "HISS": 0.65, "r²SCAN": 0.52}, {"member": "Ge_Zn in zinc-blende ZnS", "HSE06": 0.81, "DD-r²SCAN": 0.86, "HISS": 0.92, "r²SCAN": 0.76}, {"member": "Ge_Mg in rock-salt MgO", "note": "+1 is never the stable charge. HSE06's, DD-r²SCAN's, HISS's and r²SCAN's rest on an extended curve.", "HSE06": 1.97, "DD-r²SCAN": 2.31, "HISS": 2.28}]}, {"quantity": "the classical barrier to capturing an electron, in eV, where the level is in the gap and the curves give one under 2.5", "methods_and_checks": ["DFT, in supercells of 120 to 224 sites, with the screened hybrid HSE06, r²SCAN with 1/ε∞ of exact exchange (DD-r²SCAN), the middle-range hybrid HISS and plain r²SCAN. Each has its own band edges and its own curves, along the line between the two charges' minima. A small v is a vacancy. These missed their lab check: half of 16 in HSE06 were 0.12 to 2.3 eV where the measured activation energy is under 0.09, so a high one doesn't show that the real capture is slow."], "members": [{"member": "Ge_Cd in zinc-blende CdTe", "note": "HSE06's, DD-r²SCAN's, HISS's and r²SCAN's rest on an extended curve."}, {"member": "Ge_Zn in zinc-blende ZnTe", "note": "DD-r²SCAN's, HISS's and r²SCAN's rest on an extended curve."}, {"member": "Ge_Zn in zinc-blende ZnSe", "note": "HSE06's, DD-r²SCAN's, HISS's and r²SCAN's rest on an extended curve."}, {"member": "Ge_Zn in zinc-blende ZnS", "note": "HSE06's, DD-r²SCAN's, HISS's and r²SCAN's rest on an extended curve."}, {"member": "Ge_Mg in rock-salt MgO", "note": "+1 is never the stable charge. HSE06's, DD-r²SCAN's, HISS's and r²SCAN's rest on an extended curve.", "HSE06": 0.0, "DD-r²SCAN": 0.05, "HISS": 0.01, "r²SCAN": 0.01}]}, {"quantity": "the classical barrier to capturing a hole, in eV, where the level is in the gap and the curves give one under 2.5", "methods_and_checks": ["DFT, in supercells of 120 to 224 sites, with the screened hybrid HSE06, r²SCAN with 1/ε∞ of exact exchange (DD-r²SCAN), the middle-range hybrid HISS and plain r²SCAN. Each has its own band edges and its own curves, along the line between the two charges' minima. A small v is a vacancy. These missed their lab check: half of 16 in HSE06 were 0.12 to 2.3 eV where the measured activation energy is under 0.09, so a high one doesn't show that the real capture is slow."], "members": [{"member": "Ge_Cd in zinc-blende CdTe", "HSE06": 0.02, "DD-r²SCAN": 0.04, "HISS": 0.06, "r²SCAN": 0.0}, {"member": "Ge_Zn in zinc-blende ZnTe", "HSE06": 0.05, "DD-r²SCAN": 0.07, "r²SCAN": 0.0}, {"member": "Ge_Zn in zinc-blende ZnSe", "r²SCAN": 0.02}, {"member": "Ge_Zn in zinc-blende ZnS", "r²SCAN": 0.05}, {"member": "Ge_Mg in rock-salt MgO", "note": "+1 is never the stable charge."}]}]}